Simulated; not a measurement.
{"formula": "Sc6ON2", "space_group": "C2/m", "property": "relaxed structure and formation energy", "method": {"name": "r²SCAN", "program": "dft", "known_error": "On compounds other than oxides and halides in our tests, it missed measured formation enthalpies by 0.06 eV per atom and volumes by 1.6% on average. Its competing phases and elements may have used any of our builds. Put on one zero, their energies agreed within 0.13 meV per atom in nine of ten, but about one magnetic run in fifty ended in another state."}, "notes": ["A learned potential took the relaxation's first steps, and DFT finished it. No distortion of lower symmetry was looked for, except any that an order of spins or orbitals brings, so the crystal may be unstable against one.", "The hull is built from a list of measured and predicted phases of these elements, in the same method. Most of those were relaxed by a learned potential and then loosely by DFT, which in a few left the potential's cell as it was.", "In our tests the cohesive energies of 22 transition metals missed by 0.4 eV per atom on average, and a compound carries its elements' errors in proportion.", "The states at the Fermi level are averaged over about 0.1 eV.", "A label such as Sc1 counts that element's sites, in the structure's order.", "The formation energy is relative to hcp Sc (ferromagnetic in r²SCAN, unlike the real metal; the moments lower that metal by about 40 meV per Sc atom), O₂ molecules and N₂ molecules.", "Our list of phases has no other structure of this formula, so none was compared."], "caution": "Some of these results are doubtful; see the notes after them.", "values": {"formation_energy_eV_per_atom": -1.641, "energy_above_hull_meV_per_atom": 95, "cohesive_energy_eV_per_atom": 5.71, "band_gap_eV": 0.0, "states_at_fermi_level_per_eV_per_atom": 0.55, "unenhanced_sommerfeld_coefficient_mJ_per_K2_per_mol_of_atoms": 1.3, "density_g_per_cm3": 3.67, "volume_Å3_per_atom": 15.77, "magnetic_order": "antiferromagnetic", "kind_of_order_is_decided_in_this_method": true, "net_moment_μB_per_formula_unit": 0.0, "dimensions_of_bonding": 3, "is_polar": false, "nearest_neighbours_Å": {"Sc–N": 2.2, "Sc–O": 2.23}, "neighbours": {"Sc1": "2 N at 2.21 Å, 1 O at 2.23 Å and 12 Sc at 3.06 to 3.42 Å", "Sc2": "3 N (2 at 2.23 and 1 at 2.24 Å) and 12 Sc at 3.06 to 3.42 Å", "Sc3": "1 N at 2.20 Å, 2 O at 2.24 Å and 12 Sc at 3.09 to 3.38 Å", "O": "6 Sc (2 at 2.23 and 4 at 2.24 Å) [OSc₆ octahedron]", "N": "6 Sc at 2.20 to 2.24 Å [NSc₆ octahedron, angles 87 to 93°]"}, "lowest_mixture_of_other_formulas": [{"formula": "Sc3ON2", "space_group": "Immm", "share_of_atoms": 0.667, "formation_energy_eV_per_atom": -2.604, "structure_is_from": "Alexandria"}, {"formula": "Sc", "share_of_atoms": 0.333}], "energy_above_that_mixture_meV_per_atom": 95}, "structure": {"cell": {"a": 14.039, "b": 3.216, "c": 6.475, "beta": 103.8}, "sites": [["Sc", "4i", 0.1636, 0, 0.0952], ["Sc", "4i", 0.1702, 0, 0.5712], ["Sc", "4i", 0.4956, 0, 0.7568], ["O", "2a", 0, 0, 0], ["N", "4i", 0.3341, 0, 0.6685]], "relaxed_in": "r²SCAN", "before_relaxation": {"source": "a calculated one from the Alexandria database", "space_group": "C2/m", "cell": {"a": 14.099, "b": 3.232, "c": 6.488, "beta": 103.65}, "sites": [["Sc", "4i", 0.1636, 0, 0.0963], ["Sc", "4i", 0.1709, 0, 0.5713], ["Sc", "4i", 0.495, 0, 0.7572], ["O", "2a", 0, 0, 0], ["N", "4i", 0.3341, 0, 0.6681]]}}, "notes_on_the_results": {"notes": ["Through its 1 O and 2 N, Sc1 shares edges with 3 Sc, and corners with 9 Sc (Sc–N/O–Sc 92 to 180°). Through its 3 N, Sc2 shares edges with 3 Sc, and corners with 9 Sc (Sc–N–Sc 92 to 179°). Through its 2 O and 1 N, Sc3 shares edges with 3 Sc, and corners with 9 Sc (Sc–N/O–Sc 92 to 180°).", "Only some starts reach its moments, and DFT often gives such a metal moments that the real one lacks, so this one's may not be real."]}, "run_times": {"relaxation_and_ground_state": ["The learned potential PET-MAD, first guess at the structure, which DFT may not use (9 atoms): 13 s on 4 vCPUs (AMD EPYC).", "r²SCAN single point, 2 runs (9 atoms): 10 s (240 k-points, light settings) and 19 s (80 k-points, spin-polarised) on 4 vCPUs (AMD EPYC).", "r²SCAN single point, 12 runs (9 atoms): from 6 s (240 k-points, spin-polarised, light settings) to 49 s (600 k-points, spin-polarised) on 16 vCPUs (AMD EPYC), summing to 2.9 min.", "r²SCAN relaxation, 2 runs (9 atoms, 288 k-points): 11 s (6 steps) and 47 s (spin-polarised, 5 steps) on 16 vCPUs (AMD EPYC).", "r²SCAN single point with band energies (9 atoms, 600 k-points, bands at 404 k-points, spin-polarised): 64 s on 16 vCPUs (AMD EPYC).", "Together these used 82 vCPU-minutes."]}}